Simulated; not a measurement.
{"formula": "Ca8Pt2Si", "space_group": "Cm", "property": "plasma frequency and Fermi velocity", "method": {"name": "r²SCAN", "program": "The DFT code and BoltzTraP2 26.3.1", "known_error": "In our tests on 28 metals, its plasma frequencies missed the measured ones by 13% in the median and were mostly too high, most of all in the magnets Fe and FeSn, at 1.7 and 2.6 times the measured."}, "notes": ["BoltzTraP2 interpolated the bands from 1412 irreducible k-points. The sums over the Fermi surface are at 300 K, without spin–orbit coupling. The plasma frequency is Drude's, unscreened. All electrons are taken to have one mean free path λ, which isn't calculated. Correlations that make electrons heavier are left out."], "structure": {"cell": {"a": 8.947, "b": 13.139, "c": 5.837, "beta": 105.44}, "sites": [["Ca", "2a", 0, 0, 0], ["Ca", "2a", 0.2675, 0, 0.6116], ["Ca", "4b", 0.1284, 0.2704, 0.8018], ["Ca", "4b", 0.3326, 0.3663, 0.3762], ["Ca", "4b", 0.4344, 0.1339, 0.2004], ["Pt", "4b", 0.1375, 0.1856, 0.3081], ["Si", "2a", 0.6315, 0, 0.9319]], "relaxed_in": "r²SCAN", "starting_structure": "a calculated one from the Alexandria database"}, "values": {"plasma_frequency_eV": 1.97, "rms_fermi_velocity_1e5_m_per_s": 3.09, "resistivity_times_mean_free_path_1e-16_ohm_m2": 42.1, "lowest_plasma_frequency_eV": 1.1, "highest_plasma_frequency_eV": 2.55, "resistivity_times_mean_free_path_along_best_axis_1e-16_ohm_m2": 26.1, "resistivity_times_mean_free_path_along_worst_axis_1e-16_ohm_m2": 104}, "ground_state": {"method": "r²SCAN", "program": "dft", "energy_above_hull_meV_per_atom": 108, "magnetic_order": "none"}, "notes_on_the_results": {"notes": ["The plasma frequency is 2.55 eV at 10° from [10−1], 1.97 at 15° from [101] and 1.10 along b, with a root mean square of 1.97. On their own k-mesh, these sums have 0.46 states per eV and atom at the Fermi level.", "The resistivity times λ is 26.1 × 10⁻¹⁶ Ω m² at 9° from [10−1], 42.9 at 16° from [101] and 104 along b, with a harmonic mean of 42.1."]}, "run_times": {"this_property": ["r²SCAN single point with band energies, 7 runs (11 atoms, 150 k-points): from 12 s (bands at 75 k-points) to 2.0 min (bands at 1,412 k-points) on 16 vCPUs, summing to 6.3 min.", "BoltzTraP2, band interpolation and Boltzmann transport, 4 runs (11 atoms, 6 bands): from 3 s (75 irreducible k-points) to 16 s (1,412 irreducible k-points) on 4 vCPUs (AMD EPYC), summing to 25 s.", "Together these used 1.7 vCPU-hours."]}}